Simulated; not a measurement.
{"formula": "MnIrTe4", "space_group": "P2/m", "property": "electric field gradients and quadrupole couplings", "method": {"name": "r²SCAN+rVV10", "program": "dft", "known_error": "These runs use the DFT code's usual PAW data, as the ground state did."}, "notes": ["The gradients are for atoms at rest. Vzz is the tensor's principal value of largest size. A coupling is the size of eQVzz/h, for the isotope's tabulated quadrupole moment Q (Stone, IAEA, INDC(NDS)-0833, 2021). A site's number counts its element's sites in the structure's order.", "Spin–orbit coupling is left out, which can move the gradients at and beside Ir and Te. In our tests it moved some heavy elements' by next to nothing, and Bi's in Bi₂Se₃ by over half.", "The gradients are those of the magnetic state, whose order, uneven filling of the orbitals or slight distortion can give a site a gradient or an asymmetry that the structure's symmetry forbids. Where it makes a site's atoms differ, the largest is given. An NQR line leaves out the hyperfine field of that order, which would split it.", "The remaining notes are on the crystal's structure and ground state.", "r²SCAN+rVV10 can give a metal moments that are too large, or that the real one lacks, and can choose the wrong order."], "caution": "Some of these results are doubtful; see the notes after them.", "structure": {"cell": {"a": 5.558, "b": 3.984, "c": 6.875, "beta": 90.74}, "sites": [["Mn", "1a", 0, 0, 0], ["Ir", "1f", 0, 0.5, 0.5], ["Te", "2m", 0.2536, 0, 0.3483], ["Te", "2n", 0.2519, 0.5, 0.8306]], "relaxed_in": "r²SCAN+rVV10", "starting_structure": "a calculated one from the Alexandria database"}, "values": {"sites": {"Mn": {"Vzz_1e21_V_per_m2": 2.13, "asymmetry": 0.31, "isotope": "55Mn", "quadrupole_coupling_size_MHz": 17.0, "highest_NQR_line_MHz": 5.01}, "Ir": {"Vzz_1e21_V_per_m2": 7.24, "asymmetry": 0.98, "isotope": "191Ir", "quadrupole_coupling_size_MHz": 143, "highest_NQR_line_MHz": 82.2}, "Te1": {"Vzz_1e21_V_per_m2": 11.6, "asymmetry": 0.51}, "Te2": {"Vzz_1e21_V_per_m2": -8.89, "asymmetry": 0.32}}}, "ground_state": {"method": "r²SCAN+rVV10", "program": "dft", "energy_above_hull_meV_per_atom": 40, "magnetic_order": "antiferromagnetic"}, "notes_on_the_results": {"notes": ["By Löwdin's projections in the DFT code, Ir's d orbitals hold 8.12 electrons, and dxy + dx²−y² − (dxz + dyz)/2 − dz² is +0.02, with z along the axis of Vzz. These counts move charge from anions to cations, so they compare only between sites with like neighbours, and to about 0.03 electron. A positive imbalance makes Vzz more positive, but uneven p orbitals, which aren't counted, often outweigh it.", "The gradient at Ir is less sure than the known error says.", "At Mn, Te1 and Te2, a coarser mesh of k-points may change the gradient by up to a quarter, or by 0.04 × 10²¹ V/m² where it is small.", "Where the asymmetry is near 1, Vzz's sign and axis say little."]}, "run_times": {"this_property": ["r²SCAN+rVV10 single point with electric field gradients (12 atoms, 616 k-points, spin-polarised): 78 s on 16 vCPUs (Intel Xeon).", "r²SCAN+rVV10 single point with electric field gradients on a coarser k-mesh as a check (12 atoms, 294 k-points, spin-polarised): 30 s on 16 vCPUs (Intel Xeon).", "r²SCAN+rVV10 single point (12 atoms, 294 k-points, spin-polarised): 61 s on 16 vCPUs (AMD EPYC).", "Together these used 45 vCPU-minutes."]}}